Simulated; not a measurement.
{"formula": "ZnAlAsSe", "space_group": "R3m", "property": "point defect", "of": {"defect": "Zn vacancy"}, "method": {"name": "HSE06 supercell at one k-point, with the atoms held where r²SCAN left them after a search in PBEsol, and corrected for its size", "program": "VASP 6.6.1, with our DFT code for the band gap and the permittivities, and pydefect 0.10.1 for the correction", "known_error": "This sort of defect wasn't checked systematically, but donors' levels deeper than 0.1 eV were 0.3 eV from measured ones on average, and anion vacancies' 0.5 eV; it binds localised holes less deeply than our study in r²SCAN, by up to 2 eV in the widest gaps."}, "notes": ["At a charge of 0 or above, the vacancy's holes can bond the anions around it in many ways. So further starting structures brought those anions together, or moved one towards the empty site. The most promising new structures, if any, were also relaxed in r²SCAN, and count where it finds them clearly lower. A still lower one isn't ruled out.", "The remaining notes are on the crystal's structure and ground state.", "The gap in r²SCAN is typically 20 to 30% too narrow, by our tests."], "caution": "Some of these results are doubtful; see the notes after them.", "values": {"host_band_gap_eV": 2.42, "stable_charges": [0, -1, -2], "further_charges_may_be_stable": true, "transition_levels": [{"charges": "0/-1", "above_valence_band_eV": null, "below_conduction_band_eV": null}, {"charges": "-1/-2", "above_valence_band_eV": 1.12, "below_conduction_band_eV": 1.3}]}, "structure": {"cell": {"a": 4.011, "c": 19.629}, "sites": [["Zn", "3a", 0, 0, 0], ["Al", "3a", 0, 0, 0.496], ["As", "3a", 0, 0, 0.1234], ["Se", "3a", 0, 0, 0.6205]], "relaxed_in": "r²SCAN", "starting_structure": "a calculated one, made by putting other elements into a structure from the Materials Project or the Crystallography Open Database and relaxing it with the learned potential PET-OMat"}, "ground_state": {"method": "r²SCAN", "program": "our DFT code", "energy_above_hull_meV_per_atom": 1, "magnetic_order": "none"}, "notes_on_the_results": {"notes": ["Charges from +4 to −2 were calculated, in a supercell of 48 atoms whose images lie 10.6 Å apart. There, at one mean-value k-point, away from Γ, VASP relaxed 19 defect structures with PBEsol, and then, with r²SCAN, the best at each charge that the defect held. A relaxation stops, often at its first step in the second functional, once it is predicted to gain under 4 meV more in the first or 8 meV in the second, and that gain is counted. One that runs out of steps may have up to 50 meV left. The size correction (after Kumagai and Oba) uses a static permittivity of 10.0.", "VASP then ran HSE06 on three of the defect's structures and on the perfect cell, with the atoms held. Those are the states that were stable in r²SCAN or might become so, and the hybrid hasn't tested any other charge. The valence-band top is the perfect cell's highest level, moved by r²SCAN's step from its k-point to the true top, and the gap of 2.4 eV is HSE06's by our DFT code.", "As the Fermi level rises through the gap, the defect's charge goes from 0 to −1, then −2. (0/−1) isn't settled: at a charge of 0, a further hole may well be held like the one before it, but this method can't show by how much. (−1/−2) lies 1.12 eV above the valence-band top and 1.30 eV below the conduction-band bottom. It isn't known whether the defect can turn positive.", "Counting from the valence-band top, the study from r²SCAN's energies, in the same gap, has (0/−1) not settled; (−1/−2) at 1.30 eV. That study's energy at a charge of −1 isn't plain r²SCAN's, whose self-interaction tends to spread a carrier. The trapped hole's energy is taken from its orbital, as calculated in the same structure without that carrier.", "At a charge of −2, its nearest As (at first 2.42 Å away) moves about 0.15 Å inwards, and its 3 nearest Se (at first 2.49 Å away) move about 0.05 Å inwards. At a charge of −1, with one unpaired electron and 70% of the atoms' spin on one As, its nearest As (at first 2.42 Å away) moves about 0.15 Å outwards, and its 3 nearest Se (at first 2.49 Å away) move about 0.15 Å inwards.", "With self-interaction taken out, the study in r²SCAN traps a hole 1.30 eV from the valence-band top, at a charge of −1. Methods can differ by half an eV or more on such a carrier, even on one structure.", "The study in r²SCAN has these doubts, which the hybrid hasn't tested. With the Fermi level at the valence-band top, Al on Zn's site and a distant vacancy of Al together cost 1.4 eV less, so there this vacancy may turn into such a pair.", "HSE06 often makes so wide a gap too narrow, by a few tenths of an eV or, in the widest, by over 2 eV, so levels may lie further from one edge or both than is given, and one just inside the true gap may be missed."]}, "run_times": {"this_property": ["Our DFT code, r²SCAN single point (4 atoms, 108 k-points): 3 s on 4 vCPUs (AMD EPYC 9R45).", "Our DFT code, HSE06 single point (4 atoms, 108 k-points): 9 s on 16 vCPUs (AMD EPYC).", "Our DFT code, r²SCAN single point with band energies (4 atoms, 196 k-points, bands at 4 k-points): 8 s on 4 vCPUs (AMD EPYC).", "Our DFT code, r²SCAN DFPT Γ-point phonons, permittivity and Born charges with their ground state (4 atoms, 196 k-points, further k-points of its own for the field's response): 57 s on 4 vCPUs (Intel Xeon 6975P-C).", "pydefect, finite-size charge corrections, 27 runs: 2 to 3 s each on 4 vCPUs (AMD EPYC), summing to 65 s.", "Its runs, timed or not, include those on the perfect crystal, and the semilocal search for the defect's structures."]}}